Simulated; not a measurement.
{"formula": "Ba3SnS5", "space_group": "I4/mcm", "property": "phonon spectrum", "method": {"name": "harmonic phonons by finite displacements in r²SCAN+rVV10", "program": "Our DFT code for the forces and phonopy 4.13 for the interpolation, with our own scripts for the force constants and sums", "known_error": "In our tests of r²SCAN, 11 of 136 crystals with a measured structure had an imaginary mode, and in 7 crystals whose lowest mode was at 20i to 73i cm⁻¹, VASP's lay within 9 cm⁻¹ of it."}, "notes": ["The force constants are from frozen waves at 4 distinct wavevectors, on a superlattice that is at least 16 Å across.", "The LO–TO splitting is from Born charges and ε∞ found by perturbation theory in our DFT code with r²SCAN.", "The optical frequencies at Γ are without the shift of the longitudinal modes.", "The zone's boundary is listed only where a wave doubles the cell.", "The dispersion's lines are in the reciprocal axes of the conventional cell, and run from Γ up to the wave that doubles the primitive cell. A point with * is interpolated, which is least sure for the lowest branches, and can make a real mode imaginary. At ζ = 0 the longitudinal modes have their shift for that direction.", "A negative frequency is an imaginary one.", "Wavevectors q are in the reciprocal axes of the conventional cell.", "The values leave out spin–orbit coupling.", "The remaining notes are on the crystal's structure and ground state.", "The gap in r²SCAN+rVV10 is typically 20 to 30% too narrow, by our tests."], "caution": "Some of these results are doubtful; see the notes after them.", "structure": {"cell": {"a": 8.392, "c": 14.447}, "sites": [["Ba", "4a", 0, 0, 0.25], ["Ba", "8h", 0.1612, 0.6612, 0], ["Sn", "4b", 0, 0.5, 0.25], ["S", "4c", 0, 0, 0], ["S", "16l", 0.1548, 0.6548, 0.3527]], "relaxed_in": "r²SCAN+rVV10", "starting_structure": "a calculated one from the Materials Project"}, "values": {"has_imaginary_modes": true, "most_imaginary_frequency_cm-1": -55, "most_imaginary_at": "q = (0, 0, 1)", "highest_frequency_cm-1": 423, "optical_frequencies_at_gamma_cm-1": [-30, 32, 55, 55, 61, 61, 67, 67, 68, 69, 72, 72, 78, 84, 85, 89, 90, 90, 103, 104, 104, 108, 110, 111, 111, 111, 112, 112, 126, 139, 139, 144, 148, 161, 170, 170, 170, 187, 187, 189, 191, 212, 212, 381, 381, 387, 387, 392, 394, 397, 399], "highest_longitudinal_frequency_at_gamma_cm-1": 423, "frequencies_at_zone_boundary_cm-1": {"q = (0, 0, 1)": [-55, 46, 49, 49, 49, 52, 52, 64, 64, 68, 78, 78, 78, 78, 80, 81, 84, 87, 87, 88, 88, 96, 98, 98, 107, 107, 113, 113, 116, 119, 126, 132, 137, 138, 138, 143, 155, 174, 174, 182, 185, 187, 187, 200, 212, 212, 379, 379, 390, 390, 393, 394, 397, 422], "q = (1/2, 1/2, 0)": [-33, 24, 36, 52, 57, 61, 62, 63, 63, 68, 69, 70, 73, 76, 77, 82, 83, 85, 85, 87, 98, 99, 103, 103, 105, 109, 109, 112, 118, 119, 121, 123, 129, 138, 139, 144, 158, 159, 181, 182, 182, 187, 191, 191, 218, 230, 379, 381, 389, 392, 393, 395, 397, 407], "q = (1/2, 0, 1/2)": [10, 10, 40, 40, 50, 50, 64, 64, 68, 68, 72, 72, 73, 73, 78, 78, 88, 88, 93, 93, 95, 95, 97, 97, 104, 104, 109, 109, 111, 111, 126, 126, 135, 135, 152, 152, 155, 155, 180, 180, 186, 186, 202, 202, 214, 214, 380, 380, 389, 389, 397, 397, 403, 403]}, "dispersion_cm-1": {"(ζ, 0, 0)": {"ζ = 0": [-30, 0, 0, 0, 32, 55, 55, 61, 61, 67, 68, 68, 69, 72, 72, 78, 84, 85, 89, 90, 94, 103, 104, 104, 108, 110, 111, 111, 112, 112, 126, 128, 139, 144, 148, 153, 161, 170, 170, 170, 187, 189, 191, 209, 212, 228, 381, 381, 387, 393, 394, 397, 399, 406], "ζ = 1/2*": [-37, 37, 42, 44, 45, 59, 63, 65, 66, 68, 69, 72, 72, 74, 77, 80, 81, 83, 91, 91, 94, 98, 99, 103, 104, 105, 106, 110, 114, 121, 122, 129, 129, 134, 149, 151, 156, 159, 179, 181, 184, 188, 202, 202, 210, 219, 379, 381, 390, 392, 394, 395, 400, 406], "ζ = 1": [-55, 46, 49, 49, 49, 52, 52, 64, 64, 68, 78, 78, 78, 78, 80, 81, 84, 87, 87, 88, 88, 96, 98, 98, 107, 107, 113, 113, 116, 119, 126, 132, 137, 138, 138, 143, 155, 174, 174, 182, 185, 187, 187, 200, 212, 212, 379, 379, 390, 390, 393, 394, 397, 422]}, "(ζ, ζ, 0)": {"ζ = 0": [-30, 0, 0, 0, 32, 55, 55, 61, 61, 67, 68, 68, 69, 72, 72, 78, 84, 85, 89, 90, 94, 103, 104, 104, 108, 110, 111, 111, 112, 112, 126, 128, 139, 144, 148, 153, 161, 170, 170, 170, 187, 189, 191, 209, 212, 228, 381, 381, 387, 393, 394, 397, 399, 406], "ζ = 1/4*": [-31, 29, 36, 38, 38, 49, 61, 63, 66, 67, 70, 71, 73, 76, 79, 81, 82, 83, 86, 88, 92, 98, 99, 101, 104, 106, 106, 111, 116, 118, 126, 127, 138, 142, 142, 150, 161, 161, 178, 178, 184, 188, 190, 202, 215, 229, 380, 381, 388, 393, 393, 397, 397, 407], "ζ = 1/2": [-33, 24, 36, 52, 57, 61, 62, 63, 63, 68, 69, 70, 73, 76, 77, 82, 83, 85, 85, 87, 98, 99, 103, 103, 105, 109, 109, 112, 118, 119, 121, 123, 129, 138, 139, 144, 158, 159, 181, 182, 182, 187, 191, 191, 218, 230, 379, 381, 389, 392, 393, 395, 397, 407]}, "(0, 0, ζ)": {"ζ = 0": [0, 0, 0, 32, 40, 55, 55, 61, 61, 67, 67, 68, 69, 72, 72, 78, 84, 85, 89, 90, 90, 103, 104, 104, 108, 110, 111, 111, 112, 112, 116, 139, 139, 144, 148, 161, 162, 170, 170, 187, 187, 189, 191, 192, 212, 212, 381, 381, 387, 387, 393, 394, 399, 423], "ζ = 1/2*": [-26, 30, 30, 39, 47, 55, 56, 56, 65, 65, 68, 69, 69, 75, 75, 79, 84, 86, 86, 99, 100, 100, 102, 105, 105, 108, 108, 110, 113, 113, 119, 139, 139, 139, 150, 152, 154, 173, 173, 186, 187, 187, 187, 198, 212, 212, 380, 380, 388, 388, 393, 394, 397, 422], "ζ = 1": [-55, 46, 49, 49, 49, 52, 52, 64, 64, 68, 78, 78, 78, 78, 80, 81, 84, 87, 87, 88, 88, 96, 98, 98, 107, 107, 113, 113, 116, 119, 126, 132, 137, 138, 138, 143, 155, 174, 174, 182, 185, 187, 187, 200, 212, 212, 379, 379, 390, 390, 393, 394, 397, 422]}}, "density_of_states": {"bin_width_cm-1": 25, "percent_of_modes": [1, 6, 16, 17, 15, 9, 5, 10, 5, 0, 0, 0, 0, 0, 0, 12, 2], "percent_imaginary": 1.7}, "mean_frequency_cm-1": null, "zero_point_energy_meV_per_atom": null, "vibrational_entropy_J_per_K_mol_atoms": null, "isochoric_heat_capacity_J_per_K_mol_atoms": null}, "ground_state": {"method": "r²SCAN+rVV10", "program": "our DFT code", "energy_above_hull_meV_per_atom": 22, "magnetic_order": "none"}, "notes_on_the_results": {"notes": ["There are imaginary modes at 3 of the 4 wavevectors that were calculated. The lowest calculated mode is 55i cm⁻¹ at the zone-boundary point q = (0, 0, 1). It has 68% of its kinetic energy on S and 32% on Ba. S moves furthest. So the crystal would distort at 0 K, unless zero-point motion prevents it. Heat can make such a structure stable, which harmonic phonons can't show.", "The sums over the modes don't count as values, since they need every mode to be real. With every imaginary mode, which is 1.7% of all, taken as a real one of the same size, the sums over the zone give a mean frequency of 151 cm⁻¹, a zero-point energy of 28.2 meV per atom, and at 298 K an entropy of 39.6 and a heat capacity of 23.4 J/(K·mol of atoms). The lowest gap in the spectrum runs from 230 to 379 cm⁻¹."]}, "run_times": {"this_property": ["Our DFT code, r²SCAN+rVV10 single point (18 atoms, 4×4×4 k-mesh): 17 s on 4 vCPUs (AMD EPYC).", "Our DFT code, r²SCAN+rVV10 single point, 41 runs: from 15 s (18 atoms, 4×4×4 k-mesh) to 40 s (36 atoms, 32 k-points) on 16 vCPUs, summing to 19 min.", "Our DFT code, r²SCAN DFPT permittivity and Born charges with their ground state (18 atoms, 32 k-points, further k-points of its own for the field's response): 29 s on 16 vCPUs (AMD EPYC).", "phonopy, phonon spectrum and thermal properties from given force constants (18 atoms): 4 s on 4 vCPUs (AMD EPYC).", "phonopy, phonon density of states from given force constants (18 atoms): 3 s on 4 vCPUs (AMD EPYC).", "phonopy, phonon dispersion from given force constants (18 atoms): 2 s on 4 vCPUs (AMD EPYC).", "Together these used 5.2 vCPU-hours."]}}